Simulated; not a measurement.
{"formula": "LuHPo", "space_group": "P-6m2", "property": "orbital make-up of the electronic states", "method": {"name": "r²SCAN, with Löwdin's projections of the states", "program": "our DFT code", "known_error": "In our tests on 61 crystals, our DFT code and VASP agreed within 0.05 eV on a centre and 1 point on a share nine times in ten, but another choice of orbitals often changes a share by 10 to 60% of itself, and typically moves a centre by 0.1 eV, or by 0.3 for an early metal's d and 0.7 for a metal's p."}, "notes": ["Our DFT code projects the states on free atoms' orbitals, made orthogonal by Löwdin's method, and our own script averages over energy, so counts and shares are approximate.", "A shell's centre is the mean energy of the middle 80% of its filled states, over all its element's atoms, and its marks are the means around their 10% and 90% points. Its count includes its share of the bonds, so a formally empty shell has one too.", "Energies are from the valence-band top, and states are counted down to −12 eV, or −17 for Lu 5d and Po 6p. A shell may have gaps between its marks, so its centre is a mean and needn't be a level. Weight in a distant band can pull a mark far out, and the centre too.", "The shares of the highest filled and the lowest empty state are means over any states that are degenerate with them. Those within 0.3 eV can differ, since a flatter band nearby can outweigh that state.", "The rest of the states lies in shells that aren't named, such as most elements' outer s, or in no orbital, as between the atoms. Most metals' empty p shells aren't projected on, so their neighbours' counts and shares take in part of that weight.", "The d shell of Lu is wide enough to take in part of the neighbours' states, so its weight in the filled states can be too high.", "r²SCAN puts Lu's filled 4f levels too high, so their centre is too shallow.", "These states are calculated without spin–orbit coupling, which would split Lu 4f and Po 6p.", "The remaining notes are on the crystal's structure and ground state.", "Nearly all the compounds of Po from which the hull is built are copies of like elements' compounds, so a missing competing phase is likelier than usual.", "Without spin–orbit coupling, the gap in r²SCAN of a compound of Pb, Bi or Po can be far wider than the real one, as it is in PbTe and Bi₂Te₃.", "With spin–orbit coupling a gap in r²SCAN is usually too narrow, so it needn't be nearer the real one than the gap without."], "structure": {"cell": {"a": 3.985, "c": 4.285}, "sites": [["Lu", "1a", 0, 0, 0], ["H", "1c", "1/3", "2/3", 0], ["Po", "1f", "2/3", "1/3", 0.5]], "relaxed_in": "r²SCAN", "starting_structure": "a guess, made by putting other elements into another crystal's structure, with its cell estimated from like compounds, by learned potentials and a fit to DFT's volumes"}, "values": {"filled_shells": {"Lu 5d": {"electrons_per_atom": 2.2, "centre_eV": -3.02, "lower_mark_eV": -9.4, "upper_mark_eV": -1.1}, "Lu 4f": {"electrons_per_atom": 14.0, "centre_eV": -5.25, "lower_mark_eV": -5.3, "upper_mark_eV": -5.2}, "H 1s": {"electrons_per_atom": 1.2, "centre_eV": -4.06, "lower_mark_eV": -5.8, "upper_mark_eV": -1.6}, "Po 6p": {"electrons_per_atom": 4.4, "centre_eV": -2.64, "lower_mark_eV": -5.2, "upper_mark_eV": -1.0}}, "shares_within_0.3_eV_of_the_valence_band_top_percent": {"Po 6p": 53, "H 1s": 22, "Lu 5d": 22, "Lu 4f": 1, "the rest": 2}, "shares_within_0.3_eV_of_the_conduction_band_bottom_percent": {"Lu 5d": 61, "H 1s": 5, "Po 6p": 4, "the rest": 29}, "shares_of_the_highest_filled_state_percent": {"Po 6p": 43, "H 1s": 41, "Lu 5d": 12, "Lu 4f": 1, "the rest": 3}, "shares_of_the_lowest_empty_state_percent": {"Lu 5d": 56, "H 1s": 5, "Po 6p": 2, "the rest": 37}}, "ground_state": {"method": "r²SCAN", "program": "our DFT code", "energy_above_hull_meV_per_atom": 39, "magnetic_order": "none"}, "run_times": {"this_property": ["Our DFT code, r²SCAN single point with density of states (3 atoms, 294 k-points, 3,328-point k-mesh for the density of states): 32 s on 4 vCPUs (Intel Xeon)."]}}